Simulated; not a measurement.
{"step": "SiH2I2* → SiHI2* + H*", "face": "Ti₅Si₃(0001)", "about": "Part of a network of reactions for the thermal atomic layer deposition of Ti5Si3 on itself. The slab was cut from the crystal at rev-vdW-DF2's lattice (a = 7.444, c = 5.105 Å), and is 7.7 Å thick, with its lowest 53% of atoms held and Si and Ti outermost. In rev-vdW-DF2 it had the lowest surface energy of 13 endings of 3 low-index faces that aren't polar, each in its smallest cell, at chemical potentials midway between those of the film's equilibria with its two neighbouring solids. It's a magnet in rev-vdW-DF2, with up to 0.3 μB on an atom, and the learned potentials that proposed its structures take no spin. In rev-vdW-DF2's tests of this slab with Cl, CO and an adatom, a finer k-mesh than the energies' moved an energy of adsorption by up to 0.005 eV (0.2%), and more held layers by 0.08 eV (3.8%), where the percentages are of those energies' mean size. The moments lie in the slab's held underside, and the calculated crystal has none. They vary by a few μB a cell with the method and the k-mesh, at little cost in energy. r²SCAN+rVV10 would make the clean slab a stronger magnet, and 10 meV an atom lower than without spin, but that state isn't used.", "method": "Plane-wave PAW DFT in our DFT code. rev-vdW-DF2 made the structures and vibrations, from starts that learned potentials proposed, and r²SCAN+rVV10, optB88-vdW and RPBE are single points on those structures. optB88-vdW is close kin to rev-vdW-DF2, so their agreement shows little, and RPBE has no dispersion, so it binds large fragments too weakly. A star marks what is adsorbed. Each fragment is alone in its cell on a clean face, where a film that grows is crowded and rough. Energies are electronic, with no zero-point energy unless they say so. The slab is Ti54Si36, with its lowest 48 atoms held, in a cell of 1.44 nm² by 25 Å, with a dipole correction. Its k-mesh is 2×2 shifted for structures and 3×3 shifted for energies, which are extrapolated from a Gaussian smearing of 0.2 eV. Each energy had a search for lower electronic states. rev-vdW-DF2's also tested for a magnet, and the other methods have spin only where it found one. Wavenumbers are with the slab held still, so by the reduced mass the stretch of a bond to one of its atoms is too low, by up to about half where that atom is much the lighter. Reactants and products are each at their lowest found, and apart, from runs that aren't among those timed here. For a metal complex that any cycle doses, a whole silane, H2, O2, O3 and N2O, that is only among the forms in which it lands from the gas. Free molecules and solids were relaxed in rev-vdW-DF2 too, in cells and meshes of their own, and each method has one cutoff for them and the slab. Atoms count as bonded within 1.22 times the sum of their covalent radii plus 0.1 Å, and hollows of different stacking aren't told apart.", "search": "The learned potential PET-MAD began 18 scans and 40 guesses with the bonds half made, and refined the lowest, which it also tried at 24 other places. Another learned potential climbed from 32 copies of the lowest tops. DFT tried 3 of the lowest paths, and a lower one may exist. Moves between sites and conformers are taken to be faster than the step. One calculator jumped between all these structures, which is the likely cause of any warning on its trajectory's energy.", "known_errors": ["Against 15 barriers of small molecules on Ru, Rh, Ir and NiAl, derived from measurements (three are those of functionals that match molecular beams, one of them RPBE), the mean absolute error was 0.41 eV (46% of the mean size) in rev-vdW-DF2, 0.50 (55%) in r²SCAN+rVV10, 0.35 (39%) in optB88-vdW and 0.16 (18%) in RPBE. On average rev-vdW-DF2 put the 7 from the gas 0.56 eV (77%) too low, the 5 splittings on the surface 0.29 eV (31%) too low and the 3 recombinations 0.28 eV (22%) too high. In rev-vdW-DF2, 29 differences between them of over 0.2 eV (0.87 on average) were 58% off, and 86% had the right sign. So rev-vdW-DF2 missed our pass mark (0.2 eV and 25%, with differences under 50% off and 85% right in sign). RPBE met it. Trends between faces are barely tested. No measured case had a halogen, a precursor or a large ligand, or was on Mo or a silicide.", "A random 162 steps were searched again on PET-MAD alone, about three times as hard and from another seed. In rev-vdW-DF2 its top was over 0.1 eV lower (about 14% of a typical barrier) in 24, and that much higher in 11. Only 10 of the lower ones were converged saddles that lead to the products, and those were at most 0.5 eV lower.", "As a test of the program alone, VASP made r²SCAN+rVV10 single points on the same structures for 1099 steps of smaller fragments without spin. Its barriers differed from our DFT code's by a mean 0.004 eV (0.6% of their mean size), and by at most 0.03."], "outcome": "The top is a saddle that was converged on DFT's forces, with a negative curvature along its mode. DFT relaxations from its two sides gave the structures before and after it. Those could stop at 0.05 eV/Å, so either may be a shelf and no true minimum.", "top_above_the_reactants_eV": {"rev-vdW-DF2": 0.44, "r²SCAN+rVV10": 0.47, "optB88-vdW": 0.45, "RPBE": 0.39, "range": "0.08 eV, 18% of their mean size (0.03 eV without RPBE)"}, "top_above_the_free_molecule_eV": {"rev-vdW-DF2": -2.73, "r²SCAN+rVV10": -2.74, "optB88-vdW": -2.67, "RPBE": -1.47, "range": "1.27 eV, 53% of their mean size (0.07 eV without RPBE)", "signs": "agree"}, "rates": {"about": "By transition-state theory, at kT/h over the highest in free energy of the top and the two sides, with no tunnelling, diffusion or count of equivalent paths. Where two fragments meet, a constant is per site, and is to be multiplied by both coverages. The adsorbate's atoms vibrate harmonically on a rigid slab, with imaginary modes and those under 50 cm⁻¹ raised to that, which understates the entropy of what is loosely bound.", "°C": [200, 300, 400], "forward": {"rev-vdW-DF2_zero_point_change_to_the_top_eV": -0.08, "rev-vdW-DF2_prefactor_over_the_top_at_300_°C_per_s": "4.8e+12", "log10_rate_constant_per_s": {"rev-vdW-DF2": [8.8, 9.6, 10.1], "r²SCAN+rVV10": [8.5, 9.3, 9.8], "optB88-vdW": [8.8, 9.5, 10.0], "RPBE": [9.4, 10.0, 10.5], "range": [0.9, 0.7, 0.7], "range_without_RPBE": [0.3, 0.3, 0.3]}}, "backward": {"rev-vdW-DF2_zero_point_change_to_the_top_eV": -0.06, "rev-vdW-DF2_prefactor_over_the_top_at_300_°C_per_s": "1.4e+13", "log10_rate_constant_per_s": {"rev-vdW-DF2": [-4.8, -1.6, 0.7], "r²SCAN+rVV10": [-6.5, -3.0, -0.5], "optB88-vdW": [-4.1, -1.1, 1.1], "RPBE": [-3.4, -0.4, 1.7], "range": [3.1, 2.6, 2.2], "range_without_RPBE": [2.4, 1.9, 1.6]}}, "from_the_gas": {"about": "Of an ideal gas that is trapped at every collision, and then either leaves or takes this step, on 15 sites a nm².", "collisions_per_site_and_s_at_10_Pa": [4800.0, 4400.0, 4000.0], "log10_chance_per_collision": {"rev-vdW-DF2": [0.0, 0.0, 0.0], "r²SCAN+rVV10": [0.0, 0.0, 0.0], "optB88-vdW": [0.0, 0.0, 0.0], "RPBE": [0.0, 0.0, 0.0], "range": [0.0, 0.0, 0.0], "range_without_RPBE": [0.0, 0.0, 0.0]}}}, "in_rev-vdW-DF2": {"apart": {"SiH2I2*": "I to 1 Ti (×2); Si to 3 Ti; H to 1 Ti", "H*": "H to 3 Ti", "SiHI2*": "I to 1 Ti (×2); Si to 3 Ti; H to 1 Ti"}, "along_the_path": {"before": {"eV_against_the_top_on_the_structures_mesh": -0.44, "parting_Si2–H3_Å": 1.64, "bonded": "I to 1 Ti (×2); Si to 3 Ti; H to 1 Ti"}, "top": {"eV_against_the_top_on_the_structures_mesh": 0.0, "parting_Si2–H3_Å": 2.57, "bonded": "I to 1 Ti (×2); Si to 3 Ti; H to 1 Si and 1 Ti"}, "after": {"eV_against_the_top_on_the_structures_mesh": 0.0, "parting_Si2–H3_Å": 2.93, "bonded": "I to 1 Ti (×2); Si to 3 Ti; H to 1 Si and 1 Ti"}}, "at_the_top": {"bonds_to_the_slab_Å": {"I1–Ti(s)": [2.79], "Si2–Ti(s)": [2.53, 2.8, 2.8], "H3–Ti(s)": [1.83], "H3–Si(s)": [1.84], "I5–Ti(s)": [2.79]}, "own_bonds_Å": {"I1–Si2": 2.73, "Si2–H4": 1.49, "Si2–I5": 2.73}, "bader_charge_e": -1.27, "bader_charges_e": {"I1": -0.43, "Si2": 0.65, "H3": -0.47, "H4": -0.6, "I5": -0.43}, "work_function_eV": {"clean": 4.54, "with_it": 4.67}, "d_band_centre_of_the_bonded_atoms_when_clean_eV": 0.95, "moment_of_the_cell_μB": {"clean": 2.07, "with_it": 2.13}, "largest_move_of_a_slab_atom_Å": 0.23, "wavenumbers_cm-1": "98i 36 43 49 65 102 118 206 249 378 495 617 653 1345 2125"}}, "doubts": ["Some of these results are doubtful; see the notes after them."], "notes_on_the_results": {"doubts": ["SiH2I2* has no spin in r²SCAN+rVV10, which would make the slab a stronger magnet. Its energy includes rev-vdW-DF2's change with spin less the clean slab's, of -0.01 eV.", "SiH2I2* had the program's warning on its electronic state: unconfirmed state.", "H* has no spin in r²SCAN+rVV10, which would make the slab a stronger magnet. Its energy includes rev-vdW-DF2's change with spin less the clean slab's, of -0.03 eV.", "H* had the program's warning on its electronic state: changed order, unconfirmed state.", "SiHI2* has no spin in r²SCAN+rVV10, which would make the slab a stronger magnet. Its energy includes rev-vdW-DF2's change with spin less the clean slab's, of -0.01 eV.", "SiHI2* had the program's warning on its electronic state: unconfirmed state.", "The top has no spin in r²SCAN+rVV10, which would make the slab a stronger magnet. Its energy includes rev-vdW-DF2's change with spin less the clean slab's, of -0.03 eV.", "The top had the program's warning on its electronic state: unconfirmed state.", "On PET-MAD the molecule broke as it landed in 80 of 112 tries, so it probably also has a faster way to split than this one."]}, "run_times": ["a search for a fragment's poses with the learned potential PET-MAD (95 atoms): 1,837 s on 16 vCPUs (Intel Xeon).", "a search for a step's saddles with the learned potential PET-MAD (95 atoms): 1,554 s on 16 vCPUs (Intel Xeon).", "rev-vdW-DF2 search for a saddle and its ends in our DFT code, with the learned potential PET-MAD choosing the steps, 5 runs (95 atoms): 624 to 3,214 s each on 16 vCPUs (AMD EPYC, Intel Xeon).", "rev-vdW-DF2 relaxation of a slab in our DFT code (90 atoms): 360 s on 16 vCPUs (AMD EPYC).", "rev-vdW-DF2 single point on a slab in our DFT code, with a search for lower electronic states, 5 runs (90 to 95 atoms): 38 to 9,352 s each on 16 vCPUs (AMD EPYC, Intel Xeon).", "r²SCAN+rVV10 single point on a slab in our DFT code, with a search for lower electronic states, 2 runs (90 to 95 atoms): 334 to 435 s each on 16 vCPUs (Intel Xeon).", "optB88-vdW single point on a slab in our DFT code, with a search for lower electronic states, 2 runs (90 to 95 atoms): 889 to 1,454 s each on 16 vCPUs (AMD EPYC).", "RPBE single point on a slab in our DFT code, with a search for lower electronic states, 2 runs (90 to 95 atoms): 1,175 to 1,462 s each on 16 vCPUs (AMD EPYC, Intel Xeon).", "searches for saddles and their ends with a learned potential, and not DFT (95 atoms): 25 s on one shared H100.", "rev-vdW-DF2 force constants of an adsorbate by finite differences in our DFT code (95 atoms): 1,045 s on 16 vCPUs (AMD EPYC)."]}